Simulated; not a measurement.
{"formula": "In3GaP4", "space_group": "P-43m", "property": "point defect", "of": {"defect": "interstitial P"}, "method": {"name": "HSE06 supercell at one k-point, with the atoms held where r²SCAN left them after a search in PBEsol, and corrected for its size", "program": "VASP 6.6.1, with our DFT code for the band gap and the permittivities, and pydefect 0.10.1 for the correction", "known_error": "This sort of defect wasn't checked systematically, but donors' levels deeper than 0.1 eV were 0.3 eV from measured ones on average, and anion vacancies' 0.5 eV."}, "notes": ["Each charge's spin was chosen in PBEsol, at a k-point that splits degenerate levels, so a higher one may be the true one. Only its likeliest places were calculated, so a lower one may have been missed. Only the nearest neighbours are listed, so longer bonds may be left out.", "The remaining notes are on the crystal's structure and ground state.", "The gap in r²SCAN is typically 20 to 30% too narrow, by our tests."], "values": {"host_band_gap_eV": 1.57, "stable_charges": [1, 0, -1], "transition_levels": [{"charges": "+1/0", "above_valence_band_eV": 1.12, "below_conduction_band_eV": 0.45}, {"charges": "0/-1", "above_valence_band_eV": 1.38, "below_conduction_band_eV": 0.19}]}, "structure": {"cell": {"a": 5.792}, "sites": [["In", "3c", 0, 0.5, 0.5], ["Ga", "1a", 0, 0, 0], ["P", "4e", 0.2388, 0.2388, 0.2388]], "relaxed_in": "r²SCAN", "starting_structure": "a calculated one from the Alexandria database"}, "ground_state": {"method": "r²SCAN", "program": "our DFT code", "energy_above_hull_meV_per_atom": 19, "magnetic_order": "none"}, "notes_on_the_results": {"notes": ["Charges from +3 to −3 were calculated, in a supercell of 48 atoms whose images lie 10.0 Å apart. There, at one mean-value k-point, away from Γ, VASP relaxed 24 defect structures with PBEsol, and then, with r²SCAN, the best at each charge that the defect held. A relaxation stops, often at its first step in the second functional, once it is predicted to gain under 4 meV more in the first or 8 meV in the second, and that gain is counted. One that runs out of steps may have up to 50 meV left. The size correction (after Kumagai and Oba) uses a static permittivity of 12.5.", "VASP then ran HSE06 on five of the defect's structures and on the perfect cell, with the atoms held. Those are the states that were stable in r²SCAN or might become so, and the hybrid hasn't tested any other charge. The valence-band top is the perfect cell's highest level, moved by r²SCAN's step from its k-point to the true top, and the gap of 1.6 eV is HSE06's by our DFT code.", "As the Fermi level rises through the gap, the defect's charge goes from +1 to 0, then −1. (+1/0) lies 1.12 eV above the valence-band top and 0.45 eV below the conduction-band bottom. (0/−1) lies 1.38 eV above the valence-band top and 0.19 eV below the conduction-band bottom.", "Counting from the valence-band top, the study from r²SCAN's energies, in the same gap, has (+1/0) at 1.02 eV; (0/−1) at 1.35 eV.", "At a charge of −1, it has 1 P at 2.25 Å and 3 In at 2.45 to 2.61 Å, and one P atom has moved 1.2 Å away from it. At a charge of 0, with one unpaired electron and 56% of the atoms' spin on one P, it has 1 P at 2.14 Å and 1 Ga at 2.28 Å, and one P atom has moved 1.1 Å away from it. At a charge of +1, it has 2 P at 2.22 Å and 1 Ga at 2.26 Å, and one Ga atom has moved 1.0 Å away from it."]}, "run_times": {"this_property": ["Our DFT code, r²SCAN single point (8 atoms, 54 k-points): 4 s on 4 vCPUs (Intel Xeon 6975P-C).", "Our DFT code, HSE06 single point with band energies (8 atoms, 5×5×5 k-mesh, bands at 2 k-points): 37 s on 16 vCPUs (AMD EPYC).", "Our DFT code, r²SCAN single point with band energies (8 atoms, 5×5×5 k-mesh, bands at 4 k-points): 7 s on 4 vCPUs (AMD EPYC).", "Our DFT code, r²SCAN DFPT Γ-point phonons, permittivity and Born charges with their ground state (8 atoms, 108 k-points, 500-point k-mesh for the density and further k-points of its own for the field's response): 28 s on 16 vCPUs (AMD EPYC).", "pydefect, finite-size charge corrections, 32 runs: 2 s each on 4 vCPUs (AMD EPYC), summing to 64 s.", "Its runs, timed or not, include those on the perfect crystal, and the semilocal search for the defect's structures."]}}